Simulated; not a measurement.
{"formula": "Mg2HgF6", "space_group": "P-31m", "property": "electric field gradients and quadrupole couplings", "method": {"name": "r²SCAN", "program": "dft", "known_error": "These runs use's own PAW data, which differ from the ground state's."}, "notes": ["The gradients are for atoms at rest. Vzz is the tensor's principal value of largest size. A coupling is the size of eQVzz/h, for the isotope's tabulated quadrupole moment Q (Stone, IAEA, INDC(NDS)-0833, 2021).", "Spin–orbit coupling is left out, which can move the gradients at and beside Hg. In our tests it moved some heavy elements' by next to nothing, and Bi's in Bi₂Se₃ by over half.", "We haven't compared a gradient at Hg with measurement, so the known error doesn't cover it.", "The remaining notes are on the crystal's structure and ground state.", "The gap of a halide in r²SCAN is typically 25 to 35% too narrow, by our tests.", "With spin–orbit coupling a gap in r²SCAN is usually too narrow, so it needn't be nearer the real one than the gap without."], "caution": "Some of these results are doubtful; see the notes after them.", "values": {"sites": {"Mg": {"Vzz_1e21_V_per_m2": 0.54, "asymmetry": 0.0, "isotope": "25Mg", "quadrupole_coupling_size_MHz": 2.59, "highest_NQR_line_MHz": 0.777}, "Hg": {"Vzz_1e21_V_per_m2": -0.75, "asymmetry": 0.0, "Vzz_axis": "along c", "isotope": "201Hg", "quadrupole_coupling_size_MHz": 6.99, "highest_NQR_line_MHz": 3.49}, "F": {"Vzz_1e21_V_per_m2": 5.98, "asymmetry": 0.89}}}, "structure": {"cell": {"a": 5.236, "c": 4.81}, "sites": [["Mg", "2c", "1/3", "2/3", 0], ["Hg", "1b", 0, 0, 0.5], ["F", "6k", 0.3614, 0, 0.2197]], "relaxed_in": "r²SCAN", "starting_structure": "a calculated one from the Alexandria database"}, "ground_state": {"method": "r²SCAN", "program": "dft", "energy_above_hull_meV_per_atom": 35, "magnetic_order": "none"}, "notes_on_the_results": {"notes": ["Where the asymmetry is near 1, Vzz's sign and axis say little."]}, "run_times": {"this_property": ["r²SCAN single point with electric field gradients (9 atoms, 392 k-points): 7 s on 4 vCPUs (Intel Xeon)."]}}